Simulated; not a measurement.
{"material": "AlN with Dy on 4.17% of the cation sites, stress-free", "wanted": "its permittivity, stiffness and piezoelectric constants", "series": ["AlN with 2 X on cation sites, in a cell of 48 formula units, stress-free: the element X changes", "AlN with n Dy on cation sites, in a cell of 48 formula units, stress-free: the number n changes"], "method": "Plane-wave PAW DFT in our DFT code, at 0 K, in a neutral periodic cell of 48 formula units, Al46Dy2N48, with a smooth cutoff centred at 570 eV (510 in HSE06). Structures were searched with the learned potential PET-MAD, and relaxed on the forces of r²SCAN+rVV10. The cations are in one fixed quasi-random arrangement. The cell's a and c are relaxed, and it keeps its hexagonal shape. The 4f shell of Dy is held in the core. Values in r²SCAN, PBEsol, LDA and HSE06 are each relaxed again in that functional, on its own lattice. Gaps are between the last filled and the first empty level on four k-points that include Γ, after a search for lower electronic states. Optical permittivities and Born charges are by perturbation theory, on k-points that our DFT code refines. The ions' harmonic response, the stiffness and the Berry phases are by finite differences on the k-point (¼, ¼, ¼), and in HSE06 on those four points.", "definitions": "Permittivities are relative and at fixed strain, stiffnesses are at fixed field, and piezoelectric constants are the proper ones. All are those of one domain, with no part from moving walls, hopping defects or a change of phase. Axis 3 is c, from a cation to the anion that it bonds along c, and the tensors are averaged about it. d33f = e33/C33 and e31f = e31 − e33·C13/C33 are a clamped film's, kt² = e33²/(e33² + ε₀·ε33·C33), and the sound speed is the longitudinal one at open circuit. The effective polar frequency is that at which one vibration with all the Born charges' strength would give the ions' part of the permittivity. The shifts are means along axis 3, for a field or a strain along it, and linearity is tested only there. Coordinations are Hoppe's effective ones.", "known_errors": ["Mean errors of r²SCAN+rVV10 against measurements at room temperature, with marks that were set beforehand: undoped wurtzites' stiffness, 5% on 15 values (mark 10%); undoped wurtzites' piezoelectric constants, 17% on 6 values (mark 20%); undoped wurtzites' static permittivity, 8% on 5 values (mark 15%); AlScN's stiffness, 5% on 14 values (mark 10%) and 8% on 6 changes with doping (mark 50%); AlScN's piezoelectric constants e, 10% on 11 values (mark 20%) and 22% on 2 changes with doping (mark 50%); AlScN's piezoelectric constants d, 13% on 7 values (mark 30%); d33 in wurtzite alloys other than AlScN, 57% on 4 values (mark 30%), which misses; their gain in d33, 37% on 6 changes with doping (mark 50%); AlN alloys' coupling, 36% on 7 values (mark 30%) and 65% on 2 changes with doping (mark 50%), which misses; AlN alloys' sound speed, 6% on 5 values (mark 7%) and 20% on 3 changes with doping (mark 50%); AlN alloys' static permittivity, 19% on 8 values (mark 20%); wurtzites' optical permittivity, 12% on 11 values (mark 10%) and 37% on 5 changes with doping (mark 50%), which misses.", "For AlN and its alloys alone, the sizes were off by these amounts: static permittivity −35 to +15% (9 values); constants e −13 to +24% (14 values); constants d −22 to +28% (9 values); coupling −4 to +94% (7 values); stiffness −16 to +14% (19 values); optical permittivity −6 to −3% (3 values).", "Most alloys' measured values are films' or resonators', and laboratories differ by up to about half, so that error may not all be the method's. Strained films, GaN's piezoelectric constants and hosts other than AlN, GaN and ZnO weren't checked against measurements.", "Against denser k-meshes, in three alloys, the semilocal permittivities, stiffnesses and e33 moved by 0.2% at most, and the shears' e by under 2%.", "In 8 polar cells VASP, along our DFT code's patterns of shifts, differed on average by 12.6% in the ions' part of ε33, 1.2% in e33 and 0.3% in C33.", "In 12 nitride alloys, the standard deviation between two or three quasi-random arrangements was 0 to 8% in e33, 1 to 12% in d33f and 0 to 5% in ε33."], "phases": {"wurtzite": {"static_permittivity_33": {"r²SCAN+rVV10": 9.6, "r²SCAN": 9.63, "PBEsol": 10.27, "LDA": 10.0, "HSE06": 9.6}, "static_permittivity_11": {"r²SCAN+rVV10": 8.11, "r²SCAN": 8.13, "PBEsol": 8.62, "LDA": 8.42, "HSE06": 8.06}, "optical_permittivity_33": {"r²SCAN+rVV10": 4.52, "r²SCAN": 4.5, "PBEsol": 4.92, "LDA": 4.82, "HSE06": 4.42}, "optical_permittivity_11": {"r²SCAN+rVV10": 4.34, "r²SCAN": 4.33, "PBEsol": 4.71, "LDA": 4.63, "HSE06": 4.26}, "e33_C_per_m2": {"r²SCAN+rVV10": 1.56, "r²SCAN": 1.51, "PBEsol": 1.64, "LDA": 1.7, "HSE06": 1.59}, "e31_C_per_m2": {"r²SCAN+rVV10": -0.61, "r²SCAN": -0.59, "PBEsol": -0.65, "LDA": -0.68, "HSE06": -0.62}, "e15_C_per_m2": {"r²SCAN+rVV10": -0.34, "r²SCAN": -0.33, "PBEsol": -0.36, "LDA": -0.38, "HSE06": -0.34}, "d33_pm_per_V": {"r²SCAN+rVV10": 5.9, "r²SCAN": 5.7, "PBEsol": 7.0, "LDA": 6.9, "HSE06": 6.1}, "d31_pm_per_V": {"r²SCAN+rVV10": -2.4, "r²SCAN": -2.3, "PBEsol": -2.9, "LDA": -2.9, "HSE06": -2.5}, "d15_pm_per_V": {"r²SCAN+rVV10": -3.0, "r²SCAN": -2.9, "PBEsol": -3.5, "LDA": -3.6, "HSE06": -3.0}, "d33f_pm_per_V": {"r²SCAN+rVV10": 4.36, "r²SCAN": 4.24, "PBEsol": 5.0, "LDA": 4.96, "HSE06": 4.48}, "e31f_C_per_m2": {"r²SCAN+rVV10": -1.1, "r²SCAN": -1.06, "PBEsol": -1.2, "LDA": -1.26, "HSE06": -1.13}, "thickness_coupling_kt2_percent": {"r²SCAN+rVV10": 7.4, "r²SCAN": 7.0, "PBEsol": 8.3, "LDA": 8.7, "HSE06": 7.7}, "C33_GPa": {"r²SCAN+rVV10": 358, "r²SCAN": 357, "PBEsol": 328, "LDA": 344, "HSE06": 354}, "C11_GPa": {"r²SCAN+rVV10": 382, "r²SCAN": 381, "PBEsol": 355, "LDA": 371, "HSE06": 381}, "C12_GPa": {"r²SCAN+rVV10": 139, "r²SCAN": 136, "PBEsol": 135, "LDA": 143, "HSE06": 139}, "C13_GPa": {"r²SCAN+rVV10": 112, "r²SCAN": 110, "PBEsol": 111, "LDA": 117, "HSE06": 114}, "C44_GPa": {"r²SCAN+rVV10": 114, "r²SCAN": 114, "PBEsol": 104, "LDA": 108, "HSE06": 114}, "sound_speed_along_c_km_per_s": {"r²SCAN+rVV10": 10.3, "r²SCAN": 10.29, "PBEsol": 9.95, "LDA": 10.09, "HSE06": 10.26}, "gap_eV": {"r²SCAN+rVV10": 4.6, "r²SCAN": 4.62, "PBEsol": 3.87, "LDA": 4.14, "HSE06": 5.36}, "lattice_constants_A": {"r²SCAN+rVV10": [3.133, 5.005], "r²SCAN": [3.136, 5.012], "PBEsol": [3.141, 5.013], "LDA": [3.117, 4.973], "HSE06": [3.134, 5.001]}, "what_explains_them_in_r²SCAN+rVV10": {"c_over_a": 1.598, "mean_u": 0.3824, "least_and_most_buckling_of_a_column_A": [0.41, 0.63], "volume_per_cation_site_A3": 21.27, "density_g_per_cm3": 3.641, "by_element": {"Al": {"coordination": 4.0, "bond_A": 1.894, "bader_charge_e": 2.5, "born_charge_11_33_e": [2.55, 2.69], "shift_against_N_pm_per_MV_per_cm": 0.21, "shift_against_N_pm_per_percent_of_strain": 0.91}, "Dy": {"coordination": 4.0, "bond_A": 2.183, "bader_charge_e": 1.87, "born_charge_11_33_e": [3.08, 3.24], "shift_against_N_pm_per_MV_per_cm": 0.31, "shift_against_N_pm_per_percent_of_strain": 2.52}, "N": {"coordination": 3.9, "bond_A": 1.897, "bader_charge_e": -2.47, "born_charge_11_33_e": [-2.57, -2.72]}}, "effective_polar_frequency_11_33_per_cm": [658, 599], "ions'_part_of_the_permittivity_33": {"linear": 5.09, "between fields of ±1 MV/cm": 5.08}, "with_the_ions_clamped": {"e33_C_per_m2": -0.45, "C33_GPa": 456}, "ions'_part_of_e33_C_per_m2": {"linear": 2.02, "between strains of ±0.5%": 2.02}}}}, "changes": {"from": "AlN, stress-free", "the wurtzite phase's static permittivity along c": {"r²SCAN+rVV10": 0.45, "r²SCAN": 0.46, "PBEsol": 0.48, "LDA": 0.47, "HSE06": 0.45, "methods_agree_on_the_sign": "yes"}, "the wurtzite phase's e33, in C/m²": {"r²SCAN+rVV10": 0.05, "r²SCAN": 0.05, "PBEsol": 0.05, "LDA": 0.06, "HSE06": 0.06, "methods_agree_on_the_sign": "yes"}, "the wurtzite phase's d33 with its plane clamped, in pm/V": {"r²SCAN+rVV10": 0.44, "r²SCAN": 0.43, "PBEsol": 0.52, "LDA": 0.53, "HSE06": 0.46, "methods_agree_on_the_sign": "yes"}, "the wurtzite phase's thickness coupling kt², in %": {"r²SCAN+rVV10": 0.6, "r²SCAN": 0.6, "PBEsol": 0.7, "LDA": 0.8, "HSE06": 0.6, "methods_agree_on_the_sign": "yes"}, "the wurtzite phase's C33, in GPa": {"r²SCAN+rVV10": -26, "r²SCAN": -27, "PBEsol": -26, "LDA": -27, "HSE06": -27, "methods_agree_on_the_sign": "yes"}}, "r²SCAN+rVV10_structure_of_the_wurtzite_phase": {"cell_A": [[9.398, 0.0, 0.0], [0.0, 10.852, 0.0], [0.0, 0.0, 10.01]], "fractional_positions": {"Al": "0.9994 0.0018 0.0002; 0.1647 0.2522 0.9997; 0.0025 0.1675 0.2503; 0.1654 0.4192 0.2500; 0.9966 0.9985 0.4998; 0.1649 0.2579 0.4998; 0.0009 0.1666 0.7490; 0.1665 0.4177 0.7499; 0.9995 0.4998 0.9998; 0.1663 0.7474 0.0007; 0.0030 0.6674 0.2499; 0.1607 0.9134 0.2443; 0.9969 0.4995 0.5000; 0.1616 0.7454 0.4992; 0.0012 0.6655 0.7506; 0.1650 0.9152 0.7570; 0.3323 0.0011 0.0019; 0.5008 0.2503 0.0002; 0.3306 0.1741 0.2453; 0.4994 0.4111 0.2494; 0.5016 0.2564 0.4993; 0.3325 0.1689 0.7566; 0.4981 0.4157 0.7507; 0.3331 0.4998 0.0000; 0.4946 0.7510 0.9945; 0.3288 0.6678 0.2498; 0.5005 0.9180 0.2432; 0.3338 0.5010 0.4988; 0.5037 0.7461 0.5080; 0.3315 0.6659 0.7495; 0.5012 0.9179 0.7575; 0.6686 0.0013 0.0000; 0.8343 0.2486 0.0000; 0.6666 0.1656 0.2492; 0.8346 0.4096 0.2490; 0.6711 0.9974 0.4986; 0.8334 0.2477 0.4997; 0.6663 0.1666 0.7491; 0.8353 0.4140 0.7511; 0.6672 0.4938 0.9950; 0.8389 0.7534 0.9951; 0.8388 0.9217 0.2496; 0.6696 0.4965 0.5088; 0.8358 0.7509 0.5078; 0.6678 0.6659 0.7513; 0.8339 0.9186 0.7502", "Dy": "0.3338 0.0011 0.4928; 0.6665 0.6668 0.2475", "N": "0.0016 0.0050 0.1887; 0.1636 0.2546 0.1888; 0.0022 0.1663 0.4418; 0.1640 0.4224 0.4403; 0.0017 0.0000 0.6908; 0.1672 0.2510 0.6910; 0.0008 0.1670 0.9390; 0.1664 0.4178 0.9403; 0.9974 0.5005 0.1908; 0.1660 0.7470 0.1893; 0.9956 0.6635 0.4411; 0.1439 0.9038 0.4310; 0.9993 0.4995 0.6904; 0.1662 0.7503 0.6902; 0.0014 0.6650 0.9389; 0.1651 0.9150 0.9470; 0.3299 0.0039 0.1986; 0.5004 0.2470 0.1889; 0.3327 0.1936 0.4315; 0.5036 0.4215 0.4409; 0.3324 0.0005 0.7137; 0.4990 0.2494 0.6905; 0.3322 0.1689 0.9461; 0.4973 0.4155 0.9392; 0.3345 0.4999 0.1918; 0.4761 0.7598 0.1786; 0.3344 0.6682 0.4420; 0.5238 0.9013 0.4298; 0.3333 0.4999 0.6893; 0.4988 0.7514 0.6981; 0.3308 0.6647 0.9378; 0.5014 0.9191 0.9453; 0.6691 0.0002 0.1892; 0.8355 0.2451 0.1908; 0.6649 0.1655 0.4409; 0.8327 0.4136 0.4410; 0.6657 0.9997 0.6900; 0.8335 0.2484 0.6898; 0.6668 0.1673 0.9397; 0.8362 0.4140 0.9396; 0.6673 0.4758 0.1811; 0.8562 0.7632 0.1815; 0.6710 0.6625 0.4686; 0.8342 0.9157 0.4412; 0.6673 0.4967 0.6984; 0.8356 0.7514 0.6974; 0.6674 0.6661 0.9472; 0.8339 0.9198 0.9384"}}, "run_times": ["one phase's search with PET-MAD, and its r²SCAN+rVV10 relaxations in our DFT code, 2 runs (96 atoms): 146 to 173 s each on 8 vCPUs (AMD EPYC, Intel Xeon).", "r²SCAN+rVV10 relaxations and responses to fields and strains, for 1 phase, in our DFT code (96 atoms): 940 s on 16 vCPUs (Intel Xeon).", "the phases relaxed again in r²SCAN, in our DFT code, with steps from PET-MAD (96 atoms): 50 s on 8 vCPUs (AMD EPYC).", "r²SCAN relaxations and responses to fields and strains, for 1 phase, in our DFT code (96 atoms): 288 s on 16 vCPUs (AMD EPYC).", "the phases relaxed again in PBEsol, in our DFT code, with steps from PET-MAD (96 atoms): 110 s on 8 vCPUs (Intel Xeon).", "PBEsol relaxations and responses to fields and strains, for 1 phase, in our DFT code (96 atoms): 292 s on 16 vCPUs (AMD EPYC).", "the phases relaxed again in LDA, in our DFT code, with steps from PET-MAD (96 atoms): 37 s on 8 vCPUs (AMD EPYC).", "LDA relaxations and responses to fields and strains, for 1 phase, in our DFT code (96 atoms): 370 s on 16 vCPUs (Intel Xeon).", "HSE06 relaxations and responses to fields and strains, for 1 phase, in our DFT code (96 atoms): 2,386 s on 16 vCPUs (AMD EPYC)."]}